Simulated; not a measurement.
{"material": "amorphous SiO₂/largely crystalline HfO₂ with an oxide layer of 75% Ti and 25% Te", "family": "dipole layers between amorphous silica and largely crystalline hafnia", "design": {"dopant": "Ti", "codopant": "Te", "share": 25}, "added_cations_1e14_per_cm2": {"Te": 1.81, "Ti": 5.44}, "method": "Learned potentials made this structure. NEP89 quenched the two films, and PET-MAD relaxed them, and then, with every mass set to 25 u, melted the middle of the stack at 5000 K, held it at 3200 K for 4.5 ps, cooled it to 1400 K in 9 ps and then to 100 K, and relaxed it. r²SCAN at 500 eV (PAW, Γ point, dipole correction) then relaxed it for up to 12 steps, towards 0.12 eV/Å. Atoms tagged 0 stayed where the potentials put them, and those tagged 2 moved as one body. The undoped stacks' and crystalline oxides' values were calculated beforehand in the DFT code, with the same PAW files. A threshold shift is the vacuum step of a blank, which is the same stack with a layer of HfO₂, less this stack's.", "check_against_measurements": "This method missed its check: for six elements, differences between mean shifts were 0.32 V off, where 0.25 was allowed and predicting no change gives 0.44. That supports a large change's direction, and not its size. The other quantities are unchecked. No measured shift was compared for Te. Measured with Ti alone, in other stacks: about +0.25 V for 1 nm of its oxide (Maeng et al., Applied Physics Letters 96, 082905, 2010).", "limits": "There is no silicon channel, gate metal or fixed charge, and the layer was put at the interface by hand. The potentials have no explicit long-range electrostatics. PET-MAD's energies favour large dipoles more than r²SCAN's do, so it probably exaggerates differences between layers. The slab's free faces can set its gap. The melt's height is fixed by an assumed volume for each oxide, which the added thickness mostly repeats.", "note": "This is one small glass. Its step scatters from glass to glass by 0.6 to 1.2 V, depending on the layer, so only the mean of many is a prediction. A state's shares are as the DFT code divides it among the atoms, and another division would give other shares.", "zero_of_the_shifts": "The blank only adds HfO₂ to HfO₂, which should shift nothing, yet its vacuum step lies 0.26 ± 0.05 V from that of the stack with no layer, for an unknown cause. So the zero of these shifts is unsure by about that much, and those from the blank were mostly more negative than the measured ones.", "threshold_shift_of_all_cells_V": {"mean": -0.373, "standard_error": 0.063, "cells": 126, "mean_from_the_stack_with_no_layer": -0.104}, "r2SCAN": {"vacuum_step_hafnia_less_silica_eV": 0.124, "slab_gap_eV": 2.233, "highest_filled_state_shares": {"O": 0.95, "Si": 0.0, "Hf": 0.05, "Ti": 0.0, "Te": 0.0}, "lowest_empty_state_shares": {"O": 0.22, "Si": 0.01, "Hf": 0.0, "Ti": 0.76, "Te": 0.01}, "threshold_shift_V": -1.746, "largest_force_left_eV_per_angstrom": 0.091, "dopants": {"Te": {"effective_coordination_number": 3.25, "oxygen_bond_angstrom": 1.919, "share_of_its_oxygens_on_Si": 0.43, "share_of_its_oxygens_on_Hf": 0.0}, "Ti": {"effective_coordination_number": 4.16, "oxygen_bond_angstrom": 1.861, "share_of_its_oxygens_on_Si": 0.37, "share_of_its_oxygens_on_Hf": 0.26}}, "Si_O_Si_bridges": 41, "oxygens_on_one_Si": 14, "O_O_bonds": 0}, "structure_from_the_learned_potentials": {"cell_angstrom": [10.5, 10.5, 29.0], "elements": "O Si O Si O O O Si Si Si Si O O O O O O O Si O O O O O O O O Si Si O O O Si Si Si Si O O O O O Si O Si Si O O Si O O O Si Si Si O O Si O O O O O O O O O O Si Si O O Si O O O O Hf O Hf O Hf O O O O O O O Hf O O O O Hf O Hf Hf Hf Hf Hf O O O O O O O O Hf Hf O O O O O O O O Hf Hf O O Hf O Hf O O Hf O Hf O Hf O O Hf O Hf O Hf Hf O Hf O O Ti O O O Ti O O O O Te O O Ti Ti O Ti O O O Ti O Te O O", "tags": "111000110111011110001100110111010010110011110001111000000001000001000001122112111111121221121221221122221211112111222112122222222112112122121122111111111111111111111111", "positions_angstrom": [[8.378, 5.752, 11.948], [4.608, 3.742, 16.7], [6.482, 3.756, 11.546], [8.991, 2.382, 6.312], [5.299, 9.043, 7.212], [9.316, 6.219, 5.226], [10.105, 0.253, 17.548], [10.45, 10.242, 10.498], [4.609, 7.704, 7.795], [0.803, 5.344, 10.058], [7.684, 2.585, 11.68], [3.989, 3.986, 12.844], [9.418, 9.768, 7.574], [1.525, 0.144, 10.275], [3.359, 7.323, 11.765], [0.497, 5.063, 11.635], [3.995, 5.224, 9.843], [3.86, 3.095, 8.1], [1.38, 1.75, 6.671], [6.755, 5.609, 5.219], [0.453, 2.302, 16.311], [4.362, 7.712, 9.393], [10.026, 8.776, 5.226], [5.055, 3.831, 5.96], [9.082, 3.303, 12.051], [7.362, 2.023, 10.2], [8.08, 2.36, 7.666], [3.374, 6.765, 10.289], [9.612, 4.823, 12.433], [6.87, 9.509, 13.828], [10.437, 7.407, 7.424], [7.453, 1.427, 12.796], [5.292, 5.45, 5.893], [2.692, 6.386, 6.244], [2.646, 0.974, 9.412], [8.342, 5.941, 8.852], [5.072, 1.398, 12.133], [7.071, 5.538, 9.78], [0.071, 2.704, 6.585], [8.96, 0.892, 5.608], [1.7, 4.146, 9.422], [9.977, 1.052, 16.062], [9.811, 5.551, 9.448], [0.082, 9.471, 13.582], [9.948, 10.167, 6.076], [8.339, 5.241, 7.411], [8.464, 3.611, 5.393], [7.922, 1.24, 8.903], [10.172, 10.152, 12.106], [10.425, 0.004, 14.834], [4.524, 9.554, 12.92], [4.161, 2.634, 6.578], [5.199, 0.071, 7.727], [8.218, 5.172, 5.792], [0.951, 0.298, 6.073], [2.693, 2.35, 5.906], [10.4, 7.28, 5.793], [2.547, 5.174, 7.337], [3.906, 0.121, 8.705], [10.277, 8.762, 9.83], [8.208, 7.57, 8.693], [5.4, 6.366, 7.26], [3.919, 6.022, 5.209], [6.625, 0.3, 8.434], [1.715, 1.569, 8.235], [3.259, 2.121, 10.407], [4.995, 1.237, 6.6], [9.597, 8.398, 8.424], [3.162, 4.442, 8.664], [3.12, 7.67, 7.138], [1.366, 6.71, 5.392], [6.908, 5.39, 11.393], [5.119, 4.358, 18.177], [1.804, 9.707, 23.786], [1.805, 6.21, 23.791], [6.25, 9.503, 16.551], [3.796, 4.537, 19.753], [1.803, 2.707, 23.787], [6.652, 9.871, 18.486], [0.08, 6.199, 20.126], [3.717, 1.022, 19.672], [2.555, 4.712, 18.141], [9.591, 8.162, 13.792], [8.109, 2.713, 20.024], [3.326, 2.827, 16.701], [4.209, 4.46, 21.777], [5.352, 6.197, 20.117], [9.459, 4.465, 21.776], [2.955, 7.958, 23.362], [5.398, 9.415, 20.018], [0.135, 9.826, 20.104], [9.463, 7.957, 21.778], [2.818, 9.687, 19.943], [2.952, 0.958, 23.359], [6.73, 0.96, 21.974], [1.302, 6.297, 18.382], [0.369, 9.708, 22.257], [5.62, 6.209, 22.261], [3.922, 7.946, 19.599], [9.097, 7.921, 19.672], [9.456, 0.964, 21.774], [1.484, 4.46, 21.972], [9.496, 9.712, 23.725], [9.494, 2.712, 23.727], [7.459, 6.556, 15.021], [9.497, 6.209, 23.733], [5.31, 2.811, 20.202], [2.012, 6.47, 16.276], [1.275, 9.652, 18.469], [9.274, 4.444, 19.586], [6.734, 4.461, 21.971], [2.737, 6.332, 19.97], [7.505, 7.923, 18.267], [10.453, 7.942, 18.175], [4.206, 0.959, 21.777], [7.056, 6.209, 23.79], [4.246, 9.71, 23.735], [3.961, 6.668, 14.187], [6.595, 2.685, 18.649], [8.201, 0.96, 23.359], [2.777, 2.806, 19.773], [4.246, 6.207, 23.73], [8.206, 7.958, 23.361], [1.489, 7.959, 21.971], [2.952, 4.457, 23.361], [7.053, 2.711, 23.788], [6.736, 7.958, 21.973], [5.616, 2.71, 22.261], [7.055, 9.708, 23.788], [9.258, 1.002, 19.595], [0.108, 2.612, 19.751], [5.617, 9.708, 22.262], [8.075, 6.164, 19.943], [8.148, 9.75, 19.909], [0.366, 2.71, 22.258], [7.681, 4.442, 18.186], [8.204, 4.46, 23.36], [1.48, 0.959, 21.97], [1.566, 2.93, 17.876], [0.368, 6.21, 22.261], [6.447, 3.836, 14.143], [6.581, 6.146, 18.507], [4.211, 7.965, 21.78], [4.243, 2.709, 23.729], [5.418, 9.762, 15.081], [2.543, 8.118, 18.04], [3.792, 8.768, 15.336], [5.488, 1.061, 14.802], [3.304, 8.241, 13.375], [9.84, 5.173, 13.992], [2.175, 0.93, 18.221], [1.602, 8.902, 13.465], [9.301, 0.654, 9.682], [6.231, 10.288, 12.247], [4.611, 5.065, 15.752], [5.8, 6.077, 12.299], [4.494, 2.898, 11.511], [5.102, 5.11, 13.816], [7.746, 1.072, 18.193], [3.648, 6.984, 16.171], [4.838, 7.143, 17.759], [6.036, 2.89, 16.53], [5.237, 0.974, 18.411], [6.859, 2.229, 14.974], [1.797, 6.636, 9.861], [9.256, 6.717, 15.077], [8.478, 1.597, 15.586], [0.058, 4.65, 18.03]]}, "structure_after_r2SCAN": {"cell_angstrom": [10.5, 10.5, 29.0], "elements": "O Si O Si O O O Si Si Si Si O O O O O O O Si O O O O O O O O Si Si O O O Si Si Si Si O O O O O Si O Si Si O O Si O O O Si Si Si O O Si O O O O O O O O O O Si Si O O Si O O O O Hf O Hf O Hf O O O O O O O Hf O O O O Hf O Hf Hf Hf Hf Hf O O O O O O O O Hf Hf O O O O O O O O Hf Hf O O Hf O Hf O O Hf O Hf O Hf O O Hf O Hf O Hf Hf O Hf O O Ti O O O Ti O O O O Te O O Ti Ti O Ti O O O Ti O Te O O", "tags": "111000110111011110001100110111010010110011110001111000000001000001000001122112111111121221121221221122221211112111222112122222222112112122121122111111111111111111111111", "positions_angstrom": [[8.383, 5.734, 11.917], [4.62, 3.61, 16.587], [6.476, 3.742, 11.506], [8.991, 2.382, 6.312], [5.299, 9.043, 7.212], [9.316, 6.219, 5.226], [10.123, 0.119, 17.438], [10.454, 10.226, 10.488], [4.609, 7.704, 7.795], [0.805, 5.343, 10.044], [7.676, 2.575, 11.665], [3.978, 3.944, 12.823], [9.418, 9.768, 7.574], [1.522, 0.132, 10.262], [3.359, 7.251, 11.755], [0.495, 5.061, 11.614], [4.004, 5.223, 9.824], [3.86, 3.095, 8.1], [1.38, 1.75, 6.671], [6.755, 5.609, 5.219], [0.49, 2.168, 16.173], [4.365, 7.71, 9.387], [10.026, 8.776, 5.226], [5.055, 3.831, 5.96], [9.08, 3.29, 12.012], [7.367, 2.028, 10.177], [8.08, 2.36, 7.666], [3.376, 6.75, 10.272], [9.613, 4.801, 12.413], [6.903, 9.414, 13.689], [10.437, 7.407, 7.424], [7.464, 1.396, 12.752], [5.292, 5.45, 5.893], [2.692, 6.386, 6.244], [2.643, 0.972, 9.416], [8.342, 5.941, 8.852], [5.104, 1.377, 12.057], [7.071, 5.525, 9.76], [0.071, 2.704, 6.585], [8.96, 0.892, 5.608], [1.699, 4.142, 9.408], [9.989, 0.935, 15.978], [9.817, 5.553, 9.424], [0.073, 9.363, 13.524], [9.948, 10.167, 6.076], [8.339, 5.241, 7.411], [8.464, 3.611, 5.393], [7.927, 1.233, 8.902], [10.164, 10.092, 12.08], [10.411, -0.126, 14.772], [4.538, 9.502, 12.815], [4.161, 2.634, 6.578], [5.199, 0.071, 7.727], [8.218, 5.172, 5.792], [0.951, 0.298, 6.073], [2.693, 2.35, 5.906], [10.4, 7.28, 5.793], [2.547, 5.174, 7.337], [3.906, 0.121, 8.705], [10.29, 8.748, 9.816], [8.208, 7.57, 8.693], [5.4, 6.366, 7.26], [3.919, 6.022, 5.209], [6.625, 0.3, 8.434], [1.715, 1.569, 8.235], [3.238, 2.127, 10.395], [4.995, 1.237, 6.6], [9.597, 8.398, 8.424], [3.162, 4.442, 8.664], [3.12, 7.67, 7.138], [1.366, 6.71, 5.392], [6.909, 5.374, 11.373], [5.148, 4.211, 18.054], [1.834, 9.534, 23.634], [1.835, 6.036, 23.639], [6.383, 9.359, 16.386], [3.816, 4.383, 19.622], [1.833, 2.534, 23.635], [6.698, 9.694, 18.359], [0.098, 6.038, 19.963], [3.752, 0.861, 19.521], [2.602, 4.571, 17.98], [9.602, 8.04, 13.71], [8.132, 2.55, 19.88], [3.36, 2.671, 16.57], [4.24, 4.286, 21.625], [5.374, 6.028, 19.97], [9.489, 4.292, 21.624], [2.985, 7.785, 23.21], [5.433, 9.242, 19.872], [0.17, 9.649, 19.946], [9.493, 7.784, 21.626], [2.847, 9.514, 19.78], [2.982, 0.784, 23.207], [6.76, 0.787, 21.822], [1.325, 6.131, 18.245], [0.399, 9.534, 22.105], [5.65, 6.036, 22.109], [3.96, 7.781, 19.468], [9.14, 7.753, 19.526], [9.486, 0.791, 21.622], [1.514, 4.286, 21.82], [9.526, 9.538, 23.573], [9.524, 2.539, 23.575], [7.454, 6.488, 14.943], [9.527, 6.036, 23.581], [5.322, 2.63, 20.042], [2.013, 6.34, 16.118], [1.325, 9.496, 18.324], [9.294, 4.273, 19.439], [6.764, 4.287, 21.819], [2.753, 6.182, 19.82], [7.566, 7.749, 18.115], [10.499, 7.789, 18.019], [4.236, 0.786, 21.625], [7.086, 6.036, 23.638], [4.276, 9.537, 23.583], [3.99, 6.625, 14.144], [6.626, 2.512, 18.513], [8.231, 0.786, 23.207], [2.799, 2.651, 19.615], [4.276, 6.034, 23.578], [8.236, 7.785, 23.209], [1.519, 7.785, 21.819], [2.982, 4.284, 23.209], [7.083, 2.538, 23.636], [6.766, 7.784, 21.821], [5.646, 2.537, 22.109], [7.085, 9.535, 23.636], [9.287, 0.833, 19.457], [0.138, 2.444, 19.582], [5.647, 9.535, 22.11], [8.098, 5.995, 19.806], [8.179, 9.577, 19.766], [0.397, 2.536, 22.106], [7.718, 4.276, 18.032], [8.234, 4.286, 23.208], [1.511, 0.785, 21.818], [1.595, 2.782, 17.754], [0.399, 6.037, 22.109], [6.467, 3.782, 14.062], [6.628, 5.981, 18.379], [4.241, 7.792, 21.628], [4.273, 2.536, 23.577], [5.472, 9.678, 14.987], [2.609, 7.956, 17.851], [3.832, 8.726, 15.25], [5.534, 0.967, 14.675], [3.323, 8.203, 13.35], [9.831, 5.121, 13.978], [2.212, 0.77, 18.071], [1.604, 8.829, 13.41], [9.302, 0.638, 9.675], [6.224, 10.245, 12.168], [4.617, 4.952, 15.663], [5.796, 6.065, 12.257], [4.489, 2.896, 11.499], [5.132, 5.067, 13.787], [7.767, 0.898, 18.061], [3.634, 6.918, 16.119], [4.899, 7.028, 17.636], [6.054, 2.768, 16.403], [5.264, 0.788, 18.252], [6.902, 2.146, 14.865], [1.801, 6.631, 9.826], [9.239, 6.659, 15.045], [8.504, 1.512, 15.504], [0.096, 4.488, 17.889]]}, "run_times": ["melt and quench of 2 cells with the learned potential PET-MAD, 64 runs (168 atoms): 2,744 to 5,994 s each on 4 vCPUs (AMD EPYC, Intel Xeon).", "r²SCAN relaxation, 128 runs (168 atoms): 97 to 1,153 s each on 16 vCPUs (AMD EPYC, Intel Xeon).", "HSE06 single point, 4 runs (168 atoms): 422 to 689 s each on 16 vCPUs (AMD EPYC, Intel Xeon)."]}